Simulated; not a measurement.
{"formula": "LaZn2Si2", "space_group": "I4/mmm", "property": "orbital make-up of the electronic states", "method": {"name": "r²SCAN, with Löwdin's projections of the states", "program": "our DFT code", "known_error": "In our tests on 61 crystals, our DFT code and VASP agreed within 0.05 eV on a centre and 1 point on a share nine times in ten, but another choice of orbitals often changes a share by 10 to 60% of itself, and typically moves a centre by 0.1 eV, or by 0.3 for an early metal's d and 0.7 for a metal's p."}, "notes": ["Our DFT code projects the states on free atoms' orbitals, made orthogonal by Löwdin's method, and our own script averages over energy, so counts and shares are approximate.", "A shell's centre is the mean energy of the middle 80% of its filled states, over all its element's atoms, and its marks are the means around their 10% and 90% points. Its count includes its share of the bonds, so a formally empty shell has one too.", "In our tests against measurement (in arXiv:1505.05245 and arXiv:2007.11150), r²SCAN put the d states of Zn and Cd 1.6 to 3.2 eV too high.", "Energies are from the Fermi level, and states are counted down to −12 eV, or −17 for La 5d, Zn 3d and Si 3p. A shell may have gaps between its marks, so its centre is a mean and needn't be a level. Weight in a distant band can pull a mark far out, and the centre too.", "Densities of states are of both spins, and are converged to about 5%, except beside narrow peaks and in dips. Those at the Fermi level are averaged over about 0.1 eV, so beside a steep edge they take in its tail.", "The rest of the states lies in shells that aren't named, such as most elements' outer s, or in no orbital, as between the atoms. Most metals' empty p shells aren't projected on, so their neighbours' counts and shares take in part of that weight.", "The d shell of La is wide enough to take in part of the neighbours' states, so its weight in the filled states and at the Fermi level can be too high.", "The f shell of La is empty in the free atom, so its count is mixed in from other states, and its weight in the filled states and at the Fermi level depends much on the projection."], "caution": "The crystal's structure or ground state is in some doubt; see the notes after the results.", "structure": {"cell": {"a": 4.2, "c": 10.559}, "sites": [["La", "2a", 0, 0, 0], ["Zn", "4d", 0, 0.5, 0.25], ["Si", "4e", 0, 0, 0.3849]], "relaxed_in": "r²SCAN", "starting_structure": "a calculated one from the Alexandria database"}, "values": {"filled_shells": {"La 5d": {"electrons_per_atom": 2.5, "centre_eV": -3.09, "lower_mark_eV": -8.6, "upper_mark_eV": -0.3}, "La 4f": {"electrons_per_atom": 0.2, "centre_eV": -1.8, "lower_mark_eV": -5.9, "upper_mark_eV": -0.2}, "Zn 3d": {"electrons_per_atom": 9.9, "centre_eV": -8.11, "lower_mark_eV": -8.5, "upper_mark_eV": -7.8}, "Si 3p": {"electrons_per_atom": 3.4, "centre_eV": -3.66, "lower_mark_eV": -7.5, "upper_mark_eV": -1.3}}, "states_at_the_fermi_level_per_eV_per_atom": 0.35, "mean_states_per_eV_per_atom_in_ranges_from_the_fermi_level": {"−1.5 to 0 eV": 0.27, "−0.3 to 0 eV": 0.44, "0 to 0.3 eV": 0.32, "0 to 1.5 eV": 0.51}, "shares_at_the_fermi_level_percent": {"La 5d": 37, "Si 3p": 27, "La 4f": 7, "Zn 3d": 2, "the rest": 27}, "states_at_the_fermi_level_per_eV_per_atom_of_its_element": {"La 5d": 0.66, "La 4f": 0.13, "Zn 3d": 0.015, "Si 3p": 0.24}}, "ground_state": {"method": "r²SCAN", "program": "our DFT code", "energy_above_hull_meV_per_atom": 33, "magnetic_order": "none"}, "notes_on_the_results": {"notes": ["Within 1.5 eV of the Fermi level the density of states, per eV and atom and averaged over about 0.1 eV, is highest (0.81) at the upper end of that range. Within 1.5 eV of the Fermi level it is lowest (0.15) at −0.95 eV.", "The remaining notes are on the crystal's structure and ground state.", "Learned potentials relaxed some other structures of this formula and put them higher, and DFT didn't calculate them, so one may still be lower."]}, "run_times": {"this_property": ["Our DFT code, r²SCAN single point with density of states (5 atoms, 9×9×9 k-mesh, 17×17×17 k-mesh for the density of states): 21 s on 4 vCPUs (AMD EPYC)."]}}